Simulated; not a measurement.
{"layers_of": "Si", "formula": "Si", "series": "Only the coverage changes.", "face": "δ-Ni₂Si(100)", "about": "Part of a network of reactions for the thermal atomic layer deposition of Ni2Si on itself. The slab was cut from the crystal at rev-vdW-DF2's lattice (a = 5.016, b = 3.715, c = 7.040 Å), and is 6.9 Å thick, with its lowest 44% of atoms held and Ni outermost. In rev-vdW-DF2 it had the lowest surface energy, by only 1 to 3%, of 57 endings of 9 low-index faces that aren't polar, each in its smallest cell, at chemical potentials midway between those of the film's equilibria with its two neighbouring solids. In rev-vdW-DF2's tests of this slab with Cl, CO and an adatom, a finer k-mesh than the energies' moved an energy of adsorption by up to 0.007 eV (0.5%), a wider cell (where the site was the same) by 0.009 eV (0.7%), and more held layers by 0.07 eV (5.0%), where the percentages are of those energies' mean size. The film is taken to be this form of the crystal, though it may grow in another, or be amorphous.", "method": "Plane-wave PAW DFT in our DFT code. rev-vdW-DF2 made the structures and vibrations, from starts that learned potentials proposed, and r²SCAN+rVV10, optB88-vdW and RPBE are single points on those structures. optB88-vdW is close kin to rev-vdW-DF2, so their agreement shows little. RPBE has no dispersion, so it binds large fragments too weakly, to the slab and to each other. A star marks what is adsorbed. Energies are electronic, with no zero-point energy unless they say so. PET-MAD ran with D3 dispersion. The slab is Ni48Si24, with its lowest 32 atoms held, in a cell of 1.05 nm² by 22.5 Å, with a dipole correction. Its k-mesh is 2×2 shifted for structures and 3×3 for energies, which are extrapolated from a Gaussian smearing of 0.2 eV. Each energy had a search for lower electronic states. rev-vdW-DF2's also tested for a magnet, and the other methods have spin only where it found one. Each layer is the lowest that was found with every copy whole and touching the slab, and with no atom of the slab over about 1.8 Å from its site. It has to repeat with the cell, so an order that doesn't fit is missed. Copies may not come within bonding distance, of about 1.25 single bonds, except by metal, Si or B atoms, or as bare P. Nothing here tests a layer against breaking up, or against a compound of the film.", "known_errors": ["Against 9 binding energies of H, O and small molecules on Ru, Rh and Ir, derived from measurements, the mean absolute error was 0.33 eV (29% of the mean size) in rev-vdW-DF2, 0.49 (43%) in r²SCAN+rVV10, 0.33 (29%) in optB88-vdW and 0.29 (25%) in RPBE. In rev-vdW-DF2, all of them were too strong. RPBE's error is mostly that of NH₃ and two alkanes, which it binds too weakly or not at all. In rev-vdW-DF2, 7 differences between them of over 0.2 eV (0.61 on average) were 25% off, and 100% had the right sign. So rev-vdW-DF2 missed our pass mark (0.2 eV and 25%, with differences under 50% off and 85% right in sign). Trends between faces are barely tested. No measured case had a halogen, a precursor or a large ligand, or was on Mo or a compound.", "Against the 7 densest layers seen in vacuum on Ru and Rh, the mean absolute error was 0.10 of a layer (17% of the mean size) in rev-vdW-DF2, 0.14 (23%) in r²SCAN+rVV10, 0.10 (17%) in optB88-vdW and 0.08 (14%) in RPBE. Ours end where one more molecule binds by under 30 kT, partly at assumed temperatures, and Cl's and Br's were 56% and 31% too dense in rev-vdW-DF2, though slow sticking may limit the measured ones. Against 2 measured falls of binding with coverage on Ru, the mean absolute error was 0.18 eV (41% of the mean size) in rev-vdW-DF2, 0.15 (34%) in r²SCAN+rVV10, 0.18 (40%) in optB88-vdW and 0.07 (16%) in RPBE. So rev-vdW-DF2 met our pass mark (20% in the layers, and 0.2 eV and 50% in the falls). No measured case was of a large ligand, or on Mo or a compound.", "For 42 random fragments and faces, a search twice as long from another seed differed by 0.010 eV a copy on average over 216 counts (4% of their mean change with coverage), and 0.24 at worst, where no atom of the slab had moved by over 0.8 Å. Where one had, it was 0.037 eV a copy on average over 69 counts (11% of their mean change with coverage), and 0.23 at worst.", "In 54 random cases with no spin in the narrower cells, VASP's r²SCAN+rVV10 gave the changes in a copy's mean energy with coverage within 0.011 eV of this program's on average (2.4% of their mean size), and 0.05 eV at worst."], "search": "At each count the learned potential PET-MAD began 64 to 112 relaxations, of ordered and random arrangements and of changes to the lowest. Another learned potential also ranked the lowest, with short anneals. DFT relaxed up to 4 of each count, and a lower one may exist.", "reaction": "SiH4(g) → Si* + 2 H2(g)", "how_to_read": "A further copy's energy is the mean for those added since the row before. Structures have z from the clean slab's highest atom. Only the last listed copy vibrates, with everything else still, and it needn't be a typical one.", "clean_face_in_rev-vdW-DF2": {"sides_Å": [[10.24, 0.0], [-0.55, 10.22]], "repeats_of_its_smallest_cell": 4, "work_function_eV": 4.95, "highest_atoms_Å": "Ni 7.19 0.84 -2.36; Ni 4.50 3.40 -2.36; Ni 9.34 8.51 -2.36; Ni 1.80 5.95 -2.36; Ni 5.19 6.83 -1.86; Ni 2.49 9.38 -1.86; Ni 7.89 4.27 -1.86; Ni 0.35 1.72 -1.85; Ni 6.86 8.59 -1.33; Ni 4.71 0.92 -1.33; Ni 9.55 6.03 -1.33; Ni 2.01 3.48 -1.33; Si 8.38 10.20 -0.63; Si 6.24 2.53 -0.63; Si 0.85 7.64 -0.63; Si 3.54 5.09 -0.63; Si 4.67 8.98 -0.65; Si 2.52 1.31 -0.65; Si 7.36 6.42 -0.64; Si -0.17 3.87 -0.65; Ni 3.08 7.30 -0.69; Ni 0.39 9.86 -0.69; Ni 5.78 4.75 -0.69; Ni 8.47 2.20 -0.69; Ni 6.74 0.36 0.00; Ni 4.04 2.91 0.00; Ni 8.88 8.02 0.00; Ni 1.34 5.47 0.00"}, "layers": [{"copies": 1, "per_nm²": 1.0, "each_further_copy_eV": {"rev-vdW-DF2": -0.67, "r²SCAN+rVV10": -0.56, "optB88-vdW": -0.53, "RPBE": -0.51, "range": "0.16 eV, 28% of their mean size (0.14 eV without RPBE)", "signs": "agree"}, "in_rev-vdW-DF2": {"copies_by_their_bonds": {"Si to 4 Ni and 1 Si": 1}, "bonds_to_the_slab_Å": {"Si–Ni": "2.35 to 2.45", "Si–Si": "2.39"}, "mean_bader_charge_e": 0.18, "work_function_eV": 5.02, "largest_move_of_a_slab_atom_Å": 0.76, "the_last_copy's_wavenumbers_cm-1": "151 226 317", "structure_Å": "Si 6.35 2.65 1.00"}}, {"copies": 4, "per_nm²": 3.8, "each_further_copy_eV": {"rev-vdW-DF2": -0.72, "r²SCAN+rVV10": -0.8, "optB88-vdW": -0.51, "RPBE": -0.44, "range": "0.36 eV, 58% of their mean size (0.29 eV without RPBE)", "signs": "agree"}, "mean_of_all_copies_eV": {"rev-vdW-DF2": -0.71, "r²SCAN+rVV10": -0.74, "optB88-vdW": -0.51, "RPBE": -0.46}, "in_rev-vdW-DF2": {"copies_by_their_bonds": {"Si to 3 Ni and 3 Si": 4}, "bonds_to_the_slab_Å": {"Si–Ni": "2.32 to 2.47", "Si–Si": "2.62 to 2.87"}, "to_the_nearest_other_copy_Å": "2.47", "contacts_of_bonding_length_between_copies": {"Si–Si": 2}, "mean_bader_charge_e": 0.22, "work_function_eV": 5.05, "largest_move_of_a_slab_atom_Å": 0.18, "the_last_copy's_wavenumbers_cm-1": "207 222 239", "structure_Å": "Si 2.42 9.31 0.54; Si 7.82 4.20 0.54; Si 4.08 11.06 1.07; Si 9.48 5.95 1.07"}}, {"copies": 8, "per_nm²": 7.6, "each_further_copy_eV": {"rev-vdW-DF2": -0.66, "r²SCAN+rVV10": -0.66, "optB88-vdW": -0.49, "RPBE": -0.35, "range": "0.31 eV, 57% of their mean size (0.17 eV without RPBE)", "signs": "agree"}, "mean_of_all_copies_eV": {"rev-vdW-DF2": -0.69, "r²SCAN+rVV10": -0.7, "optB88-vdW": -0.5, "RPBE": -0.4}, "in_rev-vdW-DF2": {"copies_by_their_bonds": {"Si to 3 Ni and 3 Si": 8}, "bonds_to_the_slab_Å": {"Si–Ni": "2.29 to 2.51", "Si–Si": "2.65 to 2.91"}, "to_the_nearest_other_copy_Å": "2.46", "contacts_of_bonding_length_between_copies": {"Si–Si": 4}, "mean_bader_charge_e": 0.27, "work_function_eV": 4.84, "largest_move_of_a_slab_atom_Å": 0.43, "the_last_copy's_wavenumbers_cm-1": "195 290 300", "structure_Å": "Si 5.12 6.75 0.66; Si 7.81 4.20 0.66; Si 1.94 3.40 1.13; Si -0.76 5.95 1.13; Si 6.78 8.51 1.13; Si 2.42 9.31 0.66; Si 4.63 0.84 1.13; Si 0.28 1.64 0.66"}}, {"copies": 10, "per_nm²": 9.6, "each_further_copy_eV": {"rev-vdW-DF2": -0.34, "r²SCAN+rVV10": -0.25, "optB88-vdW": -0.19, "RPBE": -0.09, "range": "0.25 eV, 115% of their mean size (0.15 eV without RPBE)", "signs": "agree"}, "mean_of_all_copies_eV": {"rev-vdW-DF2": -0.62, "r²SCAN+rVV10": -0.61, "optB88-vdW": -0.44, "RPBE": -0.34}, "in_rev-vdW-DF2": {"copies_by_their_bonds": {"Si to 3 Ni and 3 Si": 4, "Si to 3 Ni and 2 Si": 3, "Si to 3 Ni and 1 Si": 1, "Si to 4 Ni and 1 Si": 1, "Si to 2 Ni": 1}, "bonds_to_the_slab_Å": {"Si–Ni": "2.28 to 2.83", "Si–Si": "2.48 to 2.93"}, "to_the_nearest_other_copy_Å": "2.44 to 2.50", "contacts_of_bonding_length_between_copies": {"Si–Si": 8}, "mean_bader_charge_e": 0.23, "work_function_eV": 4.79, "largest_move_of_a_slab_atom_Å": 0.55, "the_last_copy_is_bonded": "Si to 2 Ni", "the_last_copy's_wavenumbers_cm-1": "214 222 256", "structure_Å": "Si 5.16 6.79 0.70; Si 7.63 3.94 0.97; Si 1.85 3.39 1.08; Si 9.34 5.73 0.99; Si 6.90 8.52 1.13; Si 2.49 9.40 0.82; Si 4.70 0.94 1.17; Si 0.13 1.58 0.88; Si 0.88 7.60 1.36; Si 8.05 1.65 1.80"}}, {"copies": 12, "per_nm²": 11.5, "each_further_copy_eV": {"rev-vdW-DF2": -0.44, "r²SCAN+rVV10": -0.39, "optB88-vdW": -0.33, "RPBE": -0.23, "range": "0.21 eV, 60% of their mean size (0.11 eV without RPBE)", "signs": "agree"}, "mean_of_all_copies_eV": {"rev-vdW-DF2": -0.59, "r²SCAN+rVV10": -0.57, "optB88-vdW": -0.42, "RPBE": -0.32}, "in_rev-vdW-DF2": {"copies_by_their_bonds": {"Si to 3 Ni and 2 Si": 4, "Si to 3 Ni and 3 Si": 2, "Si to 2 Ni": 2, "Si to 3 Ni and 1 Si": 1, "Si to 3 Ni": 1, "Si to 4 Ni and 1 Si": 1, "Si to 1 Ni": 1}, "bonds_to_the_slab_Å": {"Si–Ni": "2.29 to 2.85", "Si–Si": "2.58 to 2.92"}, "to_the_nearest_other_copy_Å": "2.38 to 2.53", "contacts_of_bonding_length_between_copies": {"Si–Si": 13}, "mean_bader_charge_e": 0.19, "work_function_eV": 4.77, "largest_move_of_a_slab_atom_Å": 0.68, "the_last_copy_is_bonded": "Si to 2 Ni", "the_last_copy's_wavenumbers_cm-1": "146 182 267", "structure_Å": "Si 0.04 1.44 0.98; Si 7.82 4.04 0.94; Si 4.60 0.78 1.17; Si -3.37 8.57 1.23; Si 1.71 3.22 0.99; Si 5.22 6.87 0.76; Si 2.35 9.20 0.90; Si 9.52 5.91 1.11; Si 3.64 4.98 1.47; Si 8.04 1.79 1.78; Si 5.94 10.37 2.58; Si 2.04 6.81 1.99"}}, {"copies": 14, "per_nm²": 13.4, "each_further_copy_eV": {"rev-vdW-DF2": -0.33, "r²SCAN+rVV10": -0.15, "optB88-vdW": -0.26, "RPBE": 0.04, "range": "0.37 eV, 190% of their mean size (0.18 eV without RPBE)", "signs": "differ, but only by RPBE's"}, "mean_of_all_copies_eV": {"rev-vdW-DF2": -0.55, "r²SCAN+rVV10": -0.51, "optB88-vdW": -0.4, "RPBE": -0.27}, "in_rev-vdW-DF2": {"copies_by_their_bonds": {"Si to 2 Ni": 4, "Si to 3 Ni and 2 Si": 4, "Si to 2 Ni and 1 Si": 2, "Si to 3 Ni and 1 Si": 2, "Si to 1 Ni": 2}, "bonds_to_the_slab_Å": {"Si–Ni": "2.32 to 2.85", "Si–Si": "2.80 to 2.90"}, "to_the_nearest_other_copy_Å": "2.39 to 2.71", "contacts_of_bonding_length_between_copies": {"Si–Si": 18}, "mean_bader_charge_e": 0.17, "work_function_eV": 4.92, "largest_move_of_a_slab_atom_Å": 0.52, "the_last_copy_is_bonded": "Si to 1 Ni", "the_last_copy's_wavenumbers_cm-1": "238 253 276", "structure_Å": "Si 2.63 6.82 1.80; Si 5.14 4.07 1.95; Si 2.29 9.12 1.04; Si 9.41 5.82 1.16; Si 4.94 6.62 1.03; Si 9.99 9.19 1.95; Si 1.81 3.32 1.16; Si 4.57 0.71 1.16; Si 6.65 8.43 1.16; Si 6.46 0.07 2.57; Si 0.09 1.51 1.04; Si 7.69 4.01 1.03; Si 8.01 1.71 1.80; Si 1.07 5.18 2.57"}}, {"copies": 16, "per_nm²": 15.3, "each_further_copy_eV": {"rev-vdW-DF2": -0.17, "r²SCAN+rVV10": -0.24, "optB88-vdW": -0.05, "RPBE": 0.05, "range": "0.29 eV, 227% of their mean size (0.19 eV without RPBE)", "signs": "differ, but only by RPBE's"}, "mean_of_all_copies_eV": {"rev-vdW-DF2": -0.5, "r²SCAN+rVV10": -0.48, "optB88-vdW": -0.35, "RPBE": -0.23}, "in_rev-vdW-DF2": {"copies_by_their_bonds": {"Si to 3 Ni and 2 Si": 5, "Si to 1 Ni": 4, "Si to 2 Ni": 3, "Si to 2 Ni and 1 Si": 2, "Si to 3 Ni and 3 Si": 1, "Si to 3 Ni": 1}, "bonds_to_the_slab_Å": {"Si–Ni": "2.28 to 2.72", "Si–Si": "2.72 to 2.91"}, "to_the_nearest_other_copy_Å": "2.36 to 2.46", "contacts_of_bonding_length_between_copies": {"Si–Si": 23}, "mean_bader_charge_e": 0.14, "work_function_eV": 4.84, "largest_move_of_a_slab_atom_Å": 0.66, "the_last_copy_is_bonded": "Si to 2 Ni and 1 Si", "the_last_copy's_wavenumbers_cm-1": "209 298 351", "structure_Å": "Si 0.13 8.60 1.79; Si 2.48 9.37 0.79; Si 9.21 5.67 1.27; Si 8.45 7.54 2.67; Si 5.09 6.53 0.95; Si 1.81 3.28 1.23; Si 4.65 0.86 1.26; Si 5.23 4.32 1.86; Si 0.06 1.60 0.95; Si 6.67 8.37 1.23; Si 3.71 2.65 2.62; Si 7.52 3.88 1.26; Si 6.49 0.01 2.62; Si 8.08 1.63 1.86; Si 0.89 5.01 2.67; Si 1.84 6.98 1.80"}}, {"copies": 20, "per_nm²": 19.1, "mean_of_all_copies_eV": {"rev-vdW-DF2": -0.28, "r²SCAN+rVV10": -0.24, "optB88-vdW": -0.12, "RPBE": -0.02}, "in_rev-vdW-DF2": {"copies_by_their_bonds": {"Si to 1 Ni": 7, "Si to 2 Ni": 4, "Si to 3 Ni and 2 Si": 3, "Si to 2 Ni and 1 Si": 2, "Si to 3 Ni and 3 Si": 2, "Si to 3 Ni": 1, "Si to 3 Ni and 1 Si": 1}, "bonds_to_the_slab_Å": {"Si–Ni": "2.26 to 2.74", "Si–Si": "2.54 to 2.92"}, "to_the_nearest_other_copy_Å": "2.29 to 2.49", "contacts_of_bonding_length_between_copies": {"Si–Si": 38}, "mean_bader_charge_e": 0.11, "work_function_eV": 4.57, "largest_move_of_a_slab_atom_Å": 0.94, "the_last_copy_is_bonded": "Si to 2 Ni", "the_last_copy's_wavenumbers_cm-1": "183 304 395", "structure_Å": "Si 3.40 7.92 2.58; Si 0.56 4.60 2.57; Si 1.86 3.11 1.16; Si 9.51 6.07 1.14; Si 6.01 2.22 1.81; Si 5.00 6.92 1.01; Si 1.93 9.16 1.17; Si 3.48 2.19 2.73; Si 6.69 4.37 2.74; Si 5.59 10.12 2.70; Si 8.51 7.67 2.63; Si 8.79 3.10 2.46; Si 6.73 8.49 1.20; Si 0.31 1.43 0.69; Si 4.26 0.50 1.10; Si 7.92 4.44 0.62; Si 9.85 9.46 1.84; Si 8.41 0.77 2.07; Si 4.34 4.34 2.15; Si 2.51 5.84 2.20"}}, {"copies": 22, "per_nm²": 21.0, "mean_of_all_copies_eV": {"rev-vdW-DF2": -0.16, "r²SCAN+rVV10": -0.11, "optB88-vdW": 0.01, "RPBE": 0.1}, "in_rev-vdW-DF2": {"copies_by_their_bonds": {"Si to 1 Ni": 8, "Si to 2 Ni": 6, "Si to 3 Ni and 1 Si": 4, "Si to 3 Ni and 3 Si": 4}, "bonds_to_the_slab_Å": {"Si–Ni": "2.27 to 2.68", "Si–Si": "2.79 to 2.90"}, "to_the_nearest_other_copy_Å": "2.31 to 2.50", "contacts_of_bonding_length_between_copies": {"Si–Si": 50}, "mean_bader_charge_e": 0.11, "work_function_eV": 4.31, "largest_move_of_a_slab_atom_Å": 0.81, "the_last_copy_is_bonded": "Si to 2 Ni", "the_last_copy's_wavenumbers_cm-1": "198 200 409", "structure_Å": "Si 3.63 7.88 2.44; Si 0.50 4.58 2.62; Si 1.78 3.22 1.09; Si 9.31 5.79 1.08; Si 5.68 2.87 2.13; Si 10.53 7.98 2.13; Si 5.03 6.67 0.88; Si 2.34 9.21 0.88; Si 3.36 2.19 2.74; Si 6.22 5.21 2.61; Si 1.38 0.10 2.61; Si 5.34 9.69 2.62; Si 8.20 7.30 2.74; Si 9.03 2.77 2.44; Si 6.62 8.33 1.09; Si 0.19 1.56 0.88; Si 4.47 0.68 1.08; Si 7.74 4.10 0.88; Si 8.77 9.66 2.11; Si 7.46 1.11 2.12; Si 3.93 4.55 2.11; Si 2.07 6.22 2.12"}}], "denser_layers": "With 24 copies DFT's relaxations left no such layer: a copy rose out of contact with the slab (1 start). So the last row is where the search ended, and a real layer may saturate before or after it.", "lower_structures": ["In rev-vdW-DF2, with 22 in the cell, a start in which a copy rose out of contact with the slab ended 1.79 eV a cell lower, so that layer is at best metastable."], "whether_the_methods_agree_on_further_copies": {"margin_eV": 0.05, "on_each_member's_sign": {"agree": 5, "disagree": 1, "too_close_to_tell": 1}, "on_each_pair's_order": {"agree": 15, "disagree": 4, "too_close_to_tell": 2}}, "doubts": ["Some of these results are doubtful; see the notes after them."], "notes_on_the_results": {"doubts": ["With 20, 22 in the cell, atoms of the slab move by up to 0.9 Å, which the listed structures don't show. So those energies include a lifting of atoms or a rebuilding of the face, which wasn't searched for itself. They can lie several eV a cell above the lowest, so no further copy's energy is listed between such a row and the next."]}, "run_times": ["a search for a fragment's layers with the learned potential PET-MAD (97 atoms): 3,870 s on 16 vCPUs (AMD EPYC).", "anneals by molecular dynamics, and relaxations with a learned potential, and not DFT, 10 runs (73 to 96 atoms): 68 to 130 s each on one shared H100.", "relaxations with a learned potential, and not DFT, 10 runs (73 to 96 atoms): 1 to 2 s each on one shared H100.", "rev-vdW-DF2 relaxation of a slab in our DFT code, 39 runs (72 to 96 atoms): 23 to 183 s each on 16 vCPUs (AMD EPYC).", "rev-vdW-DF2 single point on a slab in our DFT code, with a search for lower electronic states, 11 runs (72 to 94 atoms): 21 to 369 s each on 16 vCPUs (AMD EPYC).", "r²SCAN+rVV10 single point on a slab in our DFT code, with a search for lower electronic states, 10 runs (72 to 94 atoms): 89 to 213 s each on 16 vCPUs (AMD EPYC).", "optB88-vdW single point on a slab in our DFT code, with a search for lower electronic states, 10 runs (72 to 94 atoms): 32 to 71 s each on 16 vCPUs (AMD EPYC).", "RPBE single point on a slab in our DFT code, with a search for lower electronic states, 10 runs (72 to 94 atoms): 26 to 53 s each on 16 vCPUs (AMD EPYC).", "rev-vdW-DF2 force constants of an adsorbate by finite differences in our DFT code, 9 runs (73 to 94 atoms): 66 to 108 s each on 16 vCPUs (AMD EPYC)."]}